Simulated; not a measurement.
{"formula": "La3TaO7", "space_group": "Cmmm", "property": "Seebeck coefficient against doping and temperature", "of": {"carriers": "holes"}, "method": {"name": "Boltzmann equation at a constant relaxation time, on HSE06's bands with spin–orbit coupling, as our own script fitted them to its levels and r²SCAN's", "program": "The DFT code and BoltzTraP2 26.3.1", "known_error": "In our only tests with gaps over 1 eV in r²SCAN, on three oxides and TiCoSb, whose gaps reach 2.2 eV, it fell short of all 14 measured coefficients, typically by a third."}, "notes": ["BoltzTraP2 interpolated the bands from 211 k-points that symmetry leaves distinct, and misses further points near the edges by about 1 meV.", "Each mass is that of one parabolic band with as many holes and the same conductivity or Seebeck coefficient.", "The values without an axis are for grains of all orientations side by side.", "While one sign of carrier conducts, the coefficient depends on how the relaxation time changes with energy, and not on its length. The second set of values has scattering in proportion to the density of states, which in doped crystals missed measurements by more, nearly always falling short, and sometimes had the wrong sign.", "Doping only moves the Fermi level in the static crystal's bands, which is crude at 10²¹ per cm³. Phonon drag and polarons are left out, and whether the crystal can be so doped or so heated isn't calculated.", "The remaining notes are on the crystal's structure and ground state.", "In a wide-gap oxide of Ti, V, Nb, Ta, Mo or W, the gap in r²SCAN is typically 0 to 15% below the measured edge of absorption, by our tests.", "With spin–orbit coupling a gap in r²SCAN is usually too narrow, so it needn't be nearer the real one than the gap without."], "caution": "Some of these results are doubtful; see the notes after them.", "values": {"net_doping_per_cm3": [1e+18, 1e+19, 1e+20, 1e+21], "seebeck_coefficient_microvolt_per_K": {"300 K": [692, 494, 301, 133], "600 K": [786, 587, 390, 198], "900 K": [830, 631, 433, 238]}, "seebeck_coefficient_with_scattering_by_density_of_states_microvolt_per_K": {"300 K": [592, 395, 208, 67], "600 K": [708, 509, 313, 132], "900 K": [768, 570, 372, 181]}, "seebeck_coefficient_by_axis_microvolt_per_K": {"a": {"300 K": [657, 459, 269, 120], "600 K": [771, 573, 376, 191], "900 K": [822, 624, 426, 232]}, "b": {"300 K": [721, 523, 330, 158], "600 K": [807, 608, 410, 215], "900 K": [841, 643, 445, 247]}, "c": {"300 K": [721, 523, 325, 132], "600 K": [787, 589, 391, 195], "900 K": [830, 631, 433, 237]}}, "conductivity_over_relaxation_time_1e18_per_ohm_m_s": {"300 K": [0.015, 0.15, 1.5, 14], "600 K": [0.011, 0.11, 1.1, 10], "900 K": [0.0084, 0.084, 0.83, 7.8]}, "conductivity_over_relaxation_time_by_axis_1e18_per_ohm_m_s": {"a": {"300 K": [0.021, 0.21, 2.0, 15], "600 K": [0.013, 0.13, 1.2, 11], "900 K": [0.009, 0.09, 0.89, 8.2]}, "b": {"300 K": [0.008, 0.08, 0.81, 8.7], "600 K": [0.0075, 0.075, 0.75, 7.2], "900 K": [0.006, 0.06, 0.6, 5.7]}, "c": {"300 K": [0.016, 0.17, 1.7, 18], "600 K": [0.014, 0.14, 1.4, 13], "900 K": [0.01, 0.1, 1.0, 9.4]}}, "fermi_level_below_the_valence_band_top_eV": {"300 K": [-0.13, -0.07, -0.01, 0.07], "600 K": [-0.34, -0.22, -0.1, 0.03], "900 K": [-0.58, -0.4, -0.22, -0.03]}, "conductivity_mass_in_electron_masses": {"300 K": [1.9, 1.9, 1.9, 2.1], "600 K": [2.5, 2.5, 2.5, 2.7], "900 K": [3.4, 3.4, 3.4, 3.6]}, "seebeck_mass_in_electron_masses": {"300 K": [4.6, 4.7, 4.8, 5.2], "600 K": [4.8, 4.8, 4.8, 4.7], "900 K": [4.5, 4.5, 4.5, 4.4]}, "highest_power_factor_over_relaxation_time_1e10_W_per_m_K2_s": {"300 K": 24, "600 K": 40, "900 K": 44}, "doping_at_that_power_factor_per_cm3": {"300 K": 9e+20, "600 K": 1e+21, "900 K": 1e+21}, "seebeck_coefficient_at_that_power_factor_microvolt_per_K": {"300 K": 143, "600 K": 198, "900 K": 238}, "gap_of_these_bands_eV": 5.01}, "structure": {"cell": {"a": 7.689, "b": 11.12, "c": 3.957}, "sites": [["La", "2a", 0, 0, 0], ["La", "4f", 0.25, 0.25, 0.5], ["Ta", "2b", 0.5, 0, 0], ["O", "2c", 0.5, 0, 0.5], ["O", "4j", 0, 0.1301, 0.5], ["O", "8p", 0.1905, 0.377, 0]], "relaxed_in": "r²SCAN", "starting_structure": "a calculated one from the Alexandria database"}, "ground_state": {"method": "r²SCAN", "program": "dft", "energy_above_hull_meV_per_atom": 25, "magnetic_order": "none"}, "notes_on_the_results": {"notes": ["The bands are r²SCAN's, corrected by a fit to HSE06's own levels at 42 k-points. Near the edges the fit misses a point that is left out of it by about 6 meV, on average.", "The bands have a gap of 5.01 eV, against a gap of 3.99 eV in r²SCAN with spin–orbit coupling. HSE06 places f bands only roughly, so these results would be unreliable if the narrow f bands of La lay near a band edge, which this calculation doesn't tell.", "Within 0.3 eV of their top, the valence bands have maxima at the zone-boundary point k = (0, 1, 0) (one valley), at the zone-boundary point k = (0, 0, 0.5) (one valley, 0.02 eV lower), at the zone-boundary point k = (0, 0, 0.5) (one valley, 0.07 eV lower), at a point near k = (0.37, 0, 0) (2 valleys, 0.14 eV lower) and further off at other points. Here k is in the reciprocal axes of the conventional cell. Valleys with a barrier of under 15 meV between them count as one.", "The highest power factor is sought among the dopings of 10¹⁷ to 10²¹ per cm³ that give the coefficient the carriers' own sign, and leave the Fermi level within 0.5 eV of the gap. At 600 and 900 K it is still rising at one of those limits.", "The remaining notes are on the crystal's structure and ground state.", "The crystal lies 25 meV per atom above another structure of this formula, one from the Materials Project in space group Cmcm."]}, "run_times": {"this_property": ["r²SCAN+SOC single point with band energies, 6 runs (11 atoms, 54 k-points): from 9 s (bands at 12 k-points) to 19 s (bands at 78 k-points) on 16 vCPUs (AMD EPYC), summing to 74 s.", "r²SCAN+SOC single point with band energies (11 atoms, 54 k-points, bands at 4 k-points): 13 s on 4 vCPUs (AMD EPYC).", "Gaussian-process model of a hybrid's correction to the bands, 3 runs: 1 to 2 s each on 4 vCPUs (AMD EPYC), summing to 5 s.", "HSE06+SOC single point with band energies, 2 runs (11 atoms, 45 k-points, light settings): 68 s (bands at 12 k-points) and 73 s (bands at 18 k-points) on 16 vCPUs (AMD EPYC).", "BoltzTraP2, band interpolation and Boltzmann transport (11 atoms, 14 bands, 211 irreducible k-points): 7 s on 4 vCPUs (AMD EPYC).", "BoltzTraP2, band interpolation and search for valleys (11 atoms, 14 bands, 211 irreducible k-points): 5 s on 4 vCPUs (Intel Xeon).", "Together these used 59 vCPU-minutes."]}}